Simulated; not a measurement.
{"formula": "C2H9N5O7", "space_group": "P-1", "property": "band gap under pressure", "method": {"name": "r²SCAN+rVV10, from cells of slightly less and more volume with the shape and atoms relaxed, at 0 K", "program": "dft", "known_error": "In our tests of r²SCAN on nine mostly stiff crystals without moments, the gap's dE/d ln V was on average 1.0 eV from the measured one and its dE/dP 7 meV per GPa, though a soft crystal's error per GPa can be many times that."}, "notes": ["Its molecules, chains or layers are only weakly bound to one another, so the modulus, and any slope per GPa, is rough.", "The remaining notes are on the crystal's structure and ground state.", "In a crystal of molecules, the gap in r²SCAN+rVV10 was typically 35 to 45% narrower than by G₀W₀ in our tests."], "values": {"gap_slope_with_pressure_meV_per_GPa": -101, "gap_slope_with_log_volume_eV": 2.79, "least_direct_gap_slope_with_log_volume_eV": 2.19, "hydrostatic_bulk_modulus_GPa": 27.5}, "structure": {"cell": {"a": 3.586, "b": 8.983, "c": 12.519, "alpha": 109.01, "beta": 96.31, "gamma": 96.78}, "sites": [["C", "2i", 0.0566, 0.313, 0.1879], ["C", "2i", 0.1114, 0.2852, 0.0715], ["H", "2i", 0.0275, 0.8302, 0.989], ["H", "2i", 0.1499, 0.7936, 0.4861], ["H", "2i", 0.1494, 0.3146, 0.4611], ["H", "2i", 0.1833, 0.7726, 0.1857], ["H", "2i", 0.2097, 0.0299, 0.4166], ["H", "2i", 0.2391, 0.3302, 0.5994], ["H", "2i", 0.3166, 0.9662, 0.2132], ["H", "2i", 0.4431, 0.4247, 0.9091], ["H", "2i", 0.4274, 0.1227, 0.7152], ["O", "2i", 0.0488, 0.9067, 0.3306], ["O", "2i", 0.1826, 0.4699, 0.3799], ["O", "2i", 0.3006, 0.3286, 0.9194], ["O", "2i", 0.2713, 0.9395, 0.8729], ["O", "2i", 0.2972, 0.7883, 0.7001], ["O", "2i", 0.3589, 0.133, 0.4952], ["O", "2i", 0.4209, 0.5561, 0.2551], ["N", "2i", 0.1335, 0.2537, 0.5177], ["N", "2i", 0.1773, 0.8091, 0.7922], ["N", "2i", 0.2194, 0.45, 0.2786], ["N", "2i", 0.3026, 0.3859, 0.0371], ["N", "2i", 0.2939, 0.8789, 0.2494]], "relaxed_in": "r²SCAN+rVV10", "starting_structure": "a measured one from the Crystallography Open Database"}, "ground_state": {"method": "r²SCAN+rVV10", "program": "dft", "energy_above_hull_meV_per_atom": 591, "band_gap_eV": 2.05, "magnetic_order": "none"}, "notes_on_the_results": {"notes": ["With 2% less and more volume (steps of 0.02 in ln V), and the shape and atoms relaxed, the pressure changes by +0.59 and −0.51 GPa, which is a bulk modulus of 27.5 GPa. Each 1% of volume changes a by 0.39%, b by 0.44% and c by 0.25%, and the angles too.", "The r²SCAN+rVV10 gap changes by −60 meV when squeezed and by +51 meV when stretched, so dE/d ln V is 2.79 eV and dE/dP is −101.5 meV per GPa.", "The least direct gap changes by −47 meV when squeezed and by +41 meV when stretched, so its dE/d ln V is 2.19 eV and its dE/dP is −79.6 meV per GPa.", "The remaining notes are on the crystal's structure and ground state.", "Its volume ends 5% smaller than in the measured structure from which it began. The calculation leaves out thermal and zero-point expansion."]}, "run_times": {"this_property": ["r²SCAN+rVV10 relaxation in a fixed cell, 11 runs (46 atoms, 132 k-points): from 26 s (1 step) to 2.2 min (9 steps) on 16 vCPUs, summing to 14 min.", "r²SCAN+rVV10 single point with band energies, 3 runs (46 atoms, 32 k-points): from 16 s (bands at 44 k-points) to 31 s (bands at 57 k-points) on 16 vCPUs (Intel Xeon), summing to 76 s.", "Together these used 4.1 vCPU-hours."]}}